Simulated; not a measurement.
{"formula": "Mg2SeS", "space_group": "P3m1", "property": "electronic permittivity and Born charges", "method": {"name": "HSE06 perturbation theory, with the ions held, on the structure from r²SCAN", "program": "dft", "known_error": "In our tests of HSE06 on 19 crystals without moments, the electronic permittivity was typically 2% from the measured one, and at worst 35% too low."}, "notes": ["The indices and the reflectance, at normal incidence, hold well below the gap and above the vibrations, and the polarisability is by Clausius and Mossotti's relation. A single permittivity is a mean over directions, and the single index and the reflectance follow from the mean electronic permittivity. The principal indices are listed lowest first, and the birefringence is their spread.", "Tensors have x along a and y in the plane of a and b, and a Born tensor is that of the atom at its site's listed position, with a row for each direction of the field. An element's sites are numbered in the structure's order.", "The structure's stability wasn't tested in HSE06.", "The remaining notes are on the crystal's structure and ground state.", "The gap in r²SCAN is typically 20 to 30% too narrow, by our tests."], "values": {"electronic_permittivity": 4.0, "refractive_index": 2.0, "principal_refractive_indices": [1.994, 1.994, 2.014], "birefringence": 0.02, "reflectance_below_the_gap": 0.111, "electronic_polarisability_Å3_per_formula_unit": 11.7, "electronic_permittivity_tensor": [[3.97, 0, 0], [0, 3.97, 0], [0, 0, 4.06]], "born_charges_e": [{"site": "Mg1", "mean": 1.97, "tensor": [[1.91, 0, 0], [0, 1.91, 0], [0, 0, 2.1]]}, {"site": "Mg2", "mean": 1.86, "tensor": [[1.87, 0, 0], [0, 1.87, 0], [0, 0, 1.85]]}, {"site": "Se", "mean": -1.85, "tensor": [[-1.83, 0, 0], [0, -1.83, 0], [0, 0, -1.88]]}, {"site": "S", "mean": -1.98, "tensor": [[-1.95, 0, 0], [0, -1.95, 0], [0, 0, -2.06]]}]}, "structure": {"cell": {"a": 4.123, "c": 6.64}, "sites": [["Mg", "1a", 0, 0, 0], ["Mg", "1b", "1/3", "2/3", 0.4769], ["Se", "1a", 0, 0, 0.6111], ["S", "1b", "1/3", "2/3", 0.1073]], "relaxed_in": "r²SCAN", "starting_structure": "a calculated one from the Open Quantum Materials Database"}, "ground_state": {"method": "r²SCAN", "program": "dft", "energy_above_hull_meV_per_atom": 21, "magnetic_order": "none"}, "notes_on_the_results": {"notes": ["The field's first k-mesh was too coarse, so HSE06's response is from a finer one."]}, "run_times": {"this_property": ["HSE06 single point (4 atoms, 36 k-points): 7 s on 16 vCPUs (AMD EPYC).", "HSE06 DFPT permittivity and Born charges with their ground state, 2 runs (4 atoms): 59 s (36 k-points) and 4.8 min (144 k-points, 144-point k-mesh for the field's response in a reduced basis, 864-point k-mesh for the sum of the electric susceptibility, 18-point k-mesh for the exact exchange in that response) on 16 vCPUs (AMD EPYC).", "Together these used 95 vCPU-minutes."]}}